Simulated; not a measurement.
{"step": "MoOCl4* → MoCl4* + O*", "covered_by": "CO*, 12 in the cell, or 10.7 a nm²", "face": "Mo(110)", "about": "Part of a network of reactions for the thermal atomic layer deposition of Mo on itself. The slab was cut from the crystal at rev-vdW-DF2's lattice (a = 3.149 Å), and is 6.7 Å thick, with its lowest 50% of atoms held. In rev-vdW-DF2's tests of this slab with Cl, CO and an adatom, a finer k-mesh than the energies' moved an energy of adsorption by up to 0.03 eV (1.5%), a wider cell (where the site was the same) by 0.02 eV (0.8%), and more held layers by 0.02 eV (0.9%), where the percentages are of those energies' mean size. ", "method": "Plane-wave PAW DFT in our DFT code. rev-vdW-DF2 made the structures and vibrations, from starts that learned potentials proposed, and r²SCAN+rVV10, optB88-vdW and RPBE are single points on those structures. optB88-vdW is close kin to rev-vdW-DF2, so their agreement shows little. RPBE has no dispersion, so it binds large fragments too weakly, to the slab and to each other. A star marks what is adsorbed. Energies are electronic, with no zero-point energy unless they say so. PET-MAD ran with D3 dispersion. The slab is Mo64, with its lowest 32 atoms held, in a cell of 1.12 nm² by 25 Å, with a dipole correction. Its k-mesh is 2×2 shifted for structures and 3×3 for energies, which are extrapolated from a Gaussian smearing of 0.2 eV. Each energy had a search for lower electronic states. rev-vdW-DF2's also tested for a magnet, and the other methods have spin only where it found one. In a bond or a structure the slab's atoms are marked (s) and the layer's (l), and z is from the slab's highest atom under the layer alone. Atoms count as bonded within 1.22 times the sum of their covalent radii plus 0.1 Å, and hollows of different stacking aren't told apart. Wavenumbers are with the slab held still, so by the reduced mass the stretch of a bond to one of its atoms is too low, by up to about half where that atom is much the lighter. The layer is held still too, so the stretch of a heavy atom's bond to one of its light atoms can be several times too low. The layer's copies are spectators, and whatever the equation names is added to them. Every structure has that same count, which stay whole on the slab but are arranged anew, and its energy is taken against the layer alone, as its own search arranged it, which needn't be the lowest way. What is added can squeeze the spectators into the rest of a small cell, which can cost more than on a wide face at this coverage. Only a metal atom that is added, bare or in a complex, may bond to spectators, and not if one of its ligands is their like. Any other bond to one counts as another species, and so as another step. Whether such a layer would form, or last at a process's temperature, isn't tested here. Each reactant and product is at its lowest found, in a cell of its own with the whole layer. But MoOCl4* was sought by landing the free molecule, so a lower form may lie behind a barrier. A path may pass through such a form, and the values still count from the given one.", "the_layer_alone_in_rev-vdW-DF2": {"copies_by_their_bonds": {"C to 1 Mo": 8, "C to 3 Mo": 4}}, "search": "The learned potential PET-MAD began 18 scans and 40 guesses with the bonds half made, tried tops in 112 further arrangements of the spectators, and refined the lowest. DFT tried 3 of its lowest paths, and a lower one may exist. Moves between sites, of the spectators too, are taken to be faster than the step.", "known_errors": ["Against 15 barriers of small molecules on Ru, Rh, Ir and NiAl, derived from measurements (three are those of functionals that match molecular beams, one of them RPBE), the mean absolute error was 0.41 eV (46% of the mean size) in rev-vdW-DF2, 0.50 (55%) in r²SCAN+rVV10, 0.35 (39%) in optB88-vdW and 0.16 (18%) in RPBE. On average rev-vdW-DF2 put the 7 from the gas 0.56 eV (77%) too low, the 5 splittings on the surface 0.29 eV (31%) too low and the 3 recombinations 0.28 eV (22%) too high. In rev-vdW-DF2, 29 differences between them of over 0.2 eV (0.87 on average) were 58% off, and 86% had the right sign. So rev-vdW-DF2 missed our pass mark (0.2 eV and 25%, with differences under 50% off and 85% right in sign). RPBE met it. Trends between faces are barely tested. No measured case had a halogen, a precursor or a large ligand, or was on Mo or a silicide.", "In all 26 whole reactions that were checked against tabulated enthalpies (of metal halides, carbonyls and RuO₄), all four methods put the way from the gaseous precursor to the film too far uphill, by a mean 1.6 to 1.9 eV a molecule (47% to 57% of the mean size). Their spread doesn't show this error, and how it's shared among the steps is unknown.", "That check is of clean faces. Among spectators only two values were checked, water's binding among O on Ru and CO's barrier to burning among O on Rh (with 0.44 of a layer, against the measured 0.5), and the mean absolute error was 0.18 eV (20% of the mean size) in rev-vdW-DF2, 0.33 (37%) in r²SCAN+rVV10, 0.18 (21%) in optB88-vdW and 0.27 (30%) in RPBE. These are too few for a pass.", "A lower arrangement may exist. A fragment that is no step's reactant has seldom had such a start.", "Of 161 random states and tops on covered faces, a search twice as long from another seed found one lower by over 0.1 eV for 29 (18%), by 1.12 eV at most, and only a higher one for 25. It found one for 1 of the 2 that had none.", "In 14 random cases with no spin in the narrower cells, VASP's r²SCAN+rVV10 gave the saddles' heights over their two ends within 0.008 eV of this program's on average (1.0% of their mean size), and 0.04 eV at worst."], "outcome": "On the lowest proposed path DFT couldn't converge this step's saddle, so the barrier is only an estimate, which may be too high or too low. The top is no stationary point: DFT relaxed it with its reacting coordinates held where PET-MAD's path was highest, and with springs on any other bond within the adsorbate that was about to part. ", "top_above_the_reactants_eV": {"clean": {"rev-vdW-DF2": 0.16, "r²SCAN+rVV10": 0.18, "optB88-vdW": 0.12, "RPBE": 0.12}}, "top_above_the_free_molecule_eV": {"clean": {"rev-vdW-DF2": -5.92, "r²SCAN+rVV10": -6.61, "optB88-vdW": -5.86, "RPBE": -3.76}}, "top_above_the_products_eV": {"clean": {"rev-vdW-DF2": 1.32, "r²SCAN+rVV10": 1.36, "optB88-vdW": 1.33, "RPBE": 1.25}}, "reaction_energy_eV": {"covered": {"rev-vdW-DF2": -1.61, "r²SCAN+rVV10": -1.93, "optB88-vdW": -1.34, "RPBE": 0.66, "range": "2.59 eV, 187% of their mean size (0.59 eV without RPBE)", "signs": "differ, but only by RPBE's"}, "clean": {"rev-vdW-DF2": -1.16, "r²SCAN+rVV10": -1.18, "optB88-vdW": -1.22, "RPBE": -1.12}}, "in_rev-vdW-DF2": {"apart": {"MoOCl4*": "it lies clear of the slab", "MoCl4*": "Cl to 3 Mo; Mo to a spectator's O (×2)", "O*": "O to 3 Mo"}, "at_the_top": {"bonds_to_the_slab_Å": {"Cl4–Mo(s)": [2.52, 2.52], "O6–Mo(s)": [1.98, 2.04]}, "own_bonds_Å": {"Mo1–Cl2": 2.23, "Mo1–Cl3": 2.26, "Mo1–Cl4": 2.64, "Mo1–Cl5": 2.24}, "bader_charge_e": -0.6, "bader_charges_e": {"Mo1": 1.97, "Cl2": -0.34, "Cl3": -0.35, "Cl4": -0.52, "Cl5": -0.34, "O6": -1.02}, "work_function_eV": {"the_layer_alone": 6.63, "with_it": 6.26}, "moment_of_the_cell_μB": 0.94, "wavenumbers_cm-1": "13i 48 65 107 112 134 139 146 171 210 237 242 254 355 389 403 427 524", "to_the_nearest_spectators_Å": ["Mo1–O(l) 1.88", "O6–C(l) 2.78", "Cl2–O(l) 2.84"], "structure_Å": "Mo1 0.00 0.00 3.72; Cl2 -0.64 1.96 4.56; Cl3 1.82 -0.30 5.03; Cl4 1.56 1.39 2.10; Cl5 -1.32 -1.30 4.99; O6 -1.32 0.68 1.53; Mo(s) 2.03 0.05 0.01; Mo(s) 1.04 2.51 -0.09; Mo(s) -0.66 -0.16 -0.13; Mo(s) -1.54 2.31 0.32; O(l) 0.58 -1.23 2.42; C(l) -3.91 1.66 1.76; O(l) -1.61 3.37 2.30"}}, "notes": ["MoOCl4* is bound differently on the clean face (Mo to 4 Mo; Cl to 3 Mo (×2); Cl to 2 Mo; O to 3 Mo), so the two faces' values are of unlike states.", "MoCl4* is bound differently on the clean face (Mo to 4 Mo; Cl to 1 Mo (×2); Cl to 3 Mo (×2)), so the two faces' values are of unlike states.", "The two faces' tops are bound in unlike ways, so their difference includes a change of path.", "Where a top lies below the reactants or the products, the barrier is only the rise to the higher of those.", "In RPBE the reactant lies above the free molecule at this structure, so barriers and rates from that state mean little there."], "doubts": ["The barrier to getting through the layer from the gas has no estimate here, and may be what limits this step.", "Some of these results are doubtful; see the notes after them."], "notes_on_the_results": {"doubts": ["MoOCl4* has a pose 1.51 eV lower in rev-vdW-DF2 that counts as broken, though its Mo–Cl distance is only 3.09 Å, so its energy depends on where a bond is taken to end.", "In rev-vdW-DF2 4 of 7 starts of MoOCl4* didn't stay as they were. The lowest of those became MoOCl3* + Cl*, 1.51 eV below the given state, which may be short-lived.", "On PET-MAD 15 of 56 starts of MoOCl4* broke up, so it may split where it reaches the slab, as most of those starts put it in a ready hole in the layer. Its state is only the lowest that stayed whole.", "In rev-vdW-DF2 2 of 4 starts of MoOCl4* on the clean face didn't stay as they were. The lowest of those became MoOCl2* + 2 Cl*, 1.17 eV below the given state, which may be short-lived.", "On PET-MAD 63 of 64 starts of MoOCl4* on the clean face broke up, so it may split as it lands. Its state is only the lowest that stayed whole.", "On PET-MAD 10 of 56 starts of MoCl4* broke up, so it may split where it reaches the slab, as most of those starts put it in a ready hole in the layer. Its state is only the lowest that stayed whole.", "In MoCl4* one Mo–Cl bond is 2.87 Å, against another's 2.23, so that ligand has nearly left.", "In rev-vdW-DF2 4 of 5 starts of MoCl4* on the clean face didn't stay as they were. The lowest of those became MoCl2* + 2 Cl*, 0.98 eV below the given state, which may be short-lived.", "On PET-MAD 63 of 64 starts of MoCl4* on the clean face broke up, so it may split as it lands. Its state is only the lowest that stayed whole."]}, "run_times": ["a search for a fragment's layers with the learned potential PET-MAD (104 atoms): 2,762 s on 16 vCPUs (AMD EPYC).", "anneals by molecular dynamics, and relaxations with a learned potential, and not DFT (88 atoms): 91 s on one shared H100.", "relaxations with a learned potential, and not DFT (88 atoms): 1 s on one shared H100.", "rev-vdW-DF2 relaxation of a slab in our DFT code, 5 runs (88 atoms): 81 to 189 s each on 16 vCPUs (AMD EPYC).", "rev-vdW-DF2 single point on a slab in our DFT code, with a search for lower electronic states, 4 runs (88 to 94 atoms): 43 to 470 s each on 16 vCPUs (AMD EPYC, Intel Xeon).", "a search for a fragment's poses with the learned potential PET-MAD (70 atoms): 375 s on 16 vCPUs (AMD EPYC).", "a search for a step's saddles with the learned potential PET-MAD, 2 runs (70 to 94 atoms): 1,803 to 3,138 s each on 16 vCPUs (AMD EPYC, Intel Xeon).", "a search for a fragment's poses among spectators with the learned potential PET-MAD (94 atoms): 986 s on 16 vCPUs (AMD EPYC).", "rev-vdW-DF2 search for a saddle and its ends in our DFT code, with the learned potential PET-MAD choosing the steps (94 atoms): 4,185 s on 16 vCPUs (AMD EPYC).", "r²SCAN+rVV10 single point on a slab in our DFT code, with a search for lower electronic states, 2 runs (88 to 94 atoms): 214 to 493 s each on 16 vCPUs (AMD EPYC).", "optB88-vdW single point on a slab in our DFT code, with a search for lower electronic states, 2 runs (88 to 94 atoms): 65 to 487 s each on 16 vCPUs (AMD EPYC, Intel Xeon).", "RPBE single point on a slab in our DFT code, with a search for lower electronic states, 2 runs (88 to 94 atoms): 53 to 229 s each on 16 vCPUs (AMD EPYC).", "rev-vdW-DF2 force constants of an adsorbate by finite differences in our DFT code (94 atoms): 919 s on 16 vCPUs (AMD EPYC)."]}